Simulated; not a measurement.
{"formula": "CaMnSi", "space_group": "P4/nmm", "property": "magnetic ordering temperature, exchange couplings and magnons", "method": {"name": "r²SCAN linear response, with a classical Monte Carlo", "program": "The DFT code and UppASD 6.0.2"}, "notes": ["These values belong to the calculated collinear order, which may well not be the real one, and another order would have others.", "The spins are turned slightly, with all the electrons free to relax, and the energy is mapped on E = −Σ J e·e over pairs of unit vectors, so a positive J favours parallel spins.", "The model leaves out anisotropy, which can hold a collinear order against a small gain.", "The Curie–Weiss temperature is much rougher than an ordering temperature, and can have the wrong sign where couplings compete.", "A coupling's neighbours are the number of such pairs that an atom of its first site has, on average.", "With the same couplings, quantum spins S would have mean-field and Curie–Weiss temperatures (S + 1)/S times as large as these classical ones.", "The remaining notes are on the crystal's structure and ground state.", "r²SCAN can choose the wrong magnetic order, or give one to a crystal that really has none."], "caution": "Some of these results are doubtful; see the notes after them.", "structure": {"origin_choice": 2, "cell": {"a": 4.198, "c": 7.062}, "sites": [["Ca", "2c", 0.25, 0.25, 0.3326], ["Mn", "2a", 0.75, 0.25, 0], ["Si", "2c", 0.25, 0.25, 0.7908]], "relaxed_in": "r²SCAN", "starting_structure": "a measured one from the Crystallography Open Database"}, "values": {"neel_temperature_K": null, "mean_field_temperature_K": null, "curie_weiss_temperature_K": -1870, "model_keeps_the_order": false, "magnon_bandwidth_meV": null, "mean_spins_with_what_they_induce_μB": {"Mn": 4.31}, "chief_couplings": [{"pair": "Mn–Mn", "distance_Å": 2.97, "neighbours": 4, "spins": "opposed", "J_meV": -76.8}, {"pair": "Mn–Mn", "distance_Å": 4.2, "neighbours": 4, "spins": "parallel", "J_meV": -50.7}, {"pair": "Mn–Mn", "distance_Å": 5.94, "neighbours": 4, "spins": "parallel", "J_meV": 8.3}, {"pair": "Mn–Mn", "distance_Å": 9.23, "neighbours": 8, "spins": "opposed", "J_meV": -1.2}]}, "measured": ["The measured magnetic order is antiferromagnetic, by neutron diffraction (Welter et al., Solid State Communications, 1996).", "The measured Néel temperature is about 360 K, by neutron diffraction (Welter et al., Solid State Communications, 1996).", "A real order can be non-collinear, or repeat over a longer distance than any of the few arrangements that are calculated."], "ground_state": {"method": "r²SCAN", "program": "dft", "energy_above_hull_meV_per_atom": 0, "magnetic_order": "antiferromagnetic"}, "notes_on_the_results": {"notes": ["In this calculation it is an insulator, with a gap of 0.12 eV. That is judged on a k-mesh, between whose points so narrow a gap may close.", "All of one atom's couplings add up to: Mn +140 meV. In such a sum each counts as positive where it favours this order. The model fades them out between 7 and 14 Å, and each sum is of the faded ones, though the chief couplings are given whole. In the model, parallel spins lie 312 meV per spin above this order, with the structure held.", "Cooled in UppASD, the model ends in another collinear order, 57 meV per spin below this order. That gain is 44.8% of the cooled state's energy. In that state the Mn–Mn pairs at 2.97 Å that are opposed in this order have a mean cosine of 0.00, and the Mn–Mn pairs at 4.20 Å that are parallel in this order have a mean cosine of −1.00.", "In a classical Monte Carlo (UppASD) the cooled state orders at 522 K, against 982 K in mean field. Since that state isn't the collinear order that was calculated, neither of its temperatures is given as a value. Couplings from small turns may not hold so far from the calculated order, so they suggest only that turning some spins would lower it. In one direction its order has next to no stiffness, since its layers or chains are hardly coupled or since couplings cancel, and a lone layer or chain of such spins never quite orders. So the Monte Carlo's figure is only an estimate: the temperature at which the order spreads across the finite sample that was simulated, or across one of its layers. Whether and where the real crystal orders would depend on its anisotropy and on quantum fluctuations, which are left out.", "The response is on a k-mesh of 128 points, with a smearing of 0.05 eV. The DFT code warned that this smearing is too wide for a gap on that mesh, so the couplings may be far from those at 0 K. The DFT code warned that this mesh is coarse for partly filled bands, so the couplings may be far off.", "For Cr, Mn, Fe and Ni, r²SCAN's couplings are usually too strong (judging by Alaei et al., arXiv:2504.15764). Classical spins order too low, which partly hides that in the temperature.", "The remaining notes are on the crystal's structure and ground state.", "Calculated moments can open a gap as narrow as this crystal's in one that is really a metal, as r²SCAN's do in TaSe₂, though a real gap may also be wider."]}, "run_times": {"this_property": ["r²SCAN single point (12 atoms, 64 k-points, spin-polarised, light settings): 22 s on 4 vCPUs (Intel Xeon).", "r²SCAN single point with exchange couplings (12 atoms, 128 k-points, spin-polarised): 2.3 min on 16 vCPUs (Intel Xeon).", "UppASD, classical Heisenberg Monte Carlo temperature scan with the model's ground state (4 spins and 332 couplings per cell, supercells of some thousands of spins): 4.3 min on 2 vCPUs (AMD EPYC).", "Together these used 47 vCPU-minutes."]}}